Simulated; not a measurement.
{"material": "Ni₃B on 4H-SiC(000-1)", "family": "contacts to silicon carbide", "design": {"semiconductor": "4H-SiC", "face": "(000-1)", "contact": "Ni3B"}, "name": "Ni₃B on 4H-SiC(000-1)", "semiconductor": "4H-SiC", "semiconductor_face": "(000-1)", "contact": "Ni3B", "contact_structure": "relaxed from COD 8102955", "contact_space_group": "Pnma", "spin": "none, so any magnetic order is left out", "terminating_element": null, "segregated_element": null, "method": "Periodic cells of alternating semiconductor and contact, each with two interfaces and its own orientation of the contact, which takes the strain. The learned potential PET-MAD chose each cell's endings and arrangement. Our DFT code then relaxed all but the semiconductor's middle in r²SCAN (PAW, 480 eV). A barrier joins r²SCAN's Fermi level to the bulk's HSE06 band edges through the electrostatic potential in that middle, with spin–orbit coupling in the valence edge. It is the named face's, and the interface energy is the mean of that face's and the opposite one's. The interface energy is against the bulk semiconductor and the strained contact, whose strain energy is the learned potential's, at the chemical potentials given, which are in the middle of any range that is left free, and against the pure element for any added atoms. That with no reservoir has each cell at the potentials that favour it least, of those that the two crystals allow. A relaxation has settled once its forces are under 0.12 eV/Å and the next step promises under 0.03 eV, or once they are under 0.35 eV/Å and two steps have gained under 0.03 eV.", "check_against_measurements": {"summary": "This method failed its comparison with measurements on such contacts. Against 8 published barriers of cleanly laid or reacted contacts on bare 6H-SiC, it was 0.39 eV off (root mean square), and 0.18 eV too high on average. Seven more, on oxygen-covered 3C-SiC, were 0.71 eV too low. Over all 15, the difference between two contacts was 0.51 eV off, which is worse than the 0.41 eV of predicting none, and had the right sign in only 12 of 23 pairs that differ by 0.2 eV or more. Most compounds, and interface energies, are unchecked. The calculated gaps are 0.11 to 0.14 eV under the measured ones in Hara's thesis (Kyoto University). So these values are this method's, and aren't known to be a real contact's.", "properties": {}}, "notes": ["on this polar face the barrier is rough, as the potential's slope in the semiconductor's middle is followed in a straight line to the face", "every interface is clean and at 0 K; the search lets the outer 3 to 4 Å of each crystal mix, which for a reactive metal can take up most or all of the contact, as that may be only 11 Å thick", "the search is short and can miss the lowest arrangement, and the barriers have no image lowering or band bending", "the k-mesh is shifted to leave out the zone's centre, so states at a band's very edge aren't sampled; a negative barrier means that the Fermi level lies in the band, and its size is rough", "VASP supplied the band edges' small steps from the k-mesh to the true extrema, and the spin–orbit shift", "the search could add or remove outer atoms, so the element that meets the contact needn't be the one that usually ends this face"], "electron_barrier_eV": 1.21, "hole_barrier_eV": 1.92, "hse06_band_gap_eV": 3.14, "interface_energy_J_per_m2": 1.33, "interface_energy_with_no_reservoir_J_per_m2": 1.87, "values_are": "means over the cells", "cells_without_a_result": 0, "barrier_standard_error_eV": 0.16, "barrier_standard_error_is": "from the 0.27 eV by which such a contact's cells usually scatter", "chemical_potentials_against_the_elements_eV": {"Si": -0.36, "C": -0.36, "Ni": -0.16, "B": -0.48}, "cells": [{"contact_face": "(010)", "contact_strains_percent": [3.7, -5.5], "area_angstrom2": 65.5, "formula": "C64B30Ni99Si74", "electron_barrier_eV": 1.29, "hole_barrier_eV": 1.85, "interface_energy_J_per_m2": 1.3, "rough_electron_barrier_at_the_opposite_face_eV": 1.53, "k_mesh": [6, 2, 1], "largest_force_eV_per_angstrom": 0.071, "relaxation_settled": true, "thickest_mixed_layer_angstrom": 0.5, "contact_atoms": 129, "contact_atoms_over_3.6_angstrom_from_the_semiconductors": 92, "structure_from_the_learned_potential": {"lattice_angstrom": [[4.614, 2.664, 0.0], [-6.152, 10.655, 0.0], [3.005, -1.128, 40.552]], "species": ["B", "B", "B", "Ni", "Ni", "Ni", "Ni", "Ni", "Ni", "B", "B", "B", "Ni", "Ni", "Ni", "Ni", "Ni", "Ni", "Si", "Si", "Ni", "Ni", "Ni", "Si", "Si", "Si", "Si", "Si", "Si", "Si", "Si", "C", "C", "C", "C", "C", "C", "C", "C", "Si", "Si", "Si", "Si", "Si", "Si", "Si", "Si", "C", "C", "C", "C", "C", "C", "C", "C", "Si", "Si", "Si", "Si", "Si", "Si", "Si", "Si", "C", "C", "C", "C", "C", "C", "C", "C", "Si", "Si", "Si", "Si", "Si", "Si", "Si", "Si", "C", "C", "C", "C", "C", "C", "C", "C", "Si", "Si", "Si", "Si", "Si", "Si", "Si", "Si", "C", "C", "C", "C", "C", "C", "C", "C", "Si", "Si", "Si", "Si", "Si", "Si", "Si", "Si", "C", "C", "C", "C", "C", "C", "C", "C", "Si", "Si", "Si", "Si", "Si", "Si", "Si", "Si", "C", "C", "C", "C", "C", "C", "C", "C", "Si", "Si", "Si", "Si", "Si", "Si", "Si", "Si", "C", "C", "C", "C", "C", "C", "C", "C", "Si", "Si", "Si", "Si", "Si", "Si", "Si", "Si", "Ni", "Ni", "Ni", "Ni", "Ni", "Ni", "Ni", "Ni", "Ni", "Ni", "Ni", "Ni", "Ni", "Ni", "Ni", "Ni", "B", "B", "B", "B", "Ni", "Ni", "B", "B", "Ni", "Ni", "Ni", "Ni", "Ni", "Ni", "Ni", "Ni", "Ni", "Ni", "Ni", "Ni", "Ni", "Ni", "Ni", "Ni", "Ni", "Ni", "B", "B", "B", "B", "B", "B", "Ni", "Ni", "Ni", "Ni", "Ni", "Ni", "Ni", "Ni", "Ni", "Ni", "Ni", "Ni", "Ni", "Ni", "Ni", "Ni", "Ni", "Ni", "B", "B", "B", "B", "B", "B", "Ni", "Ni", "Ni", "Ni", "Ni", "Ni", "Ni", "Ni", "Ni", "Ni", "Ni", "Ni", "Ni", "Ni", "Ni", "Ni", "Ni", "Ni", "B", "B", "B", "B", "B", "B", "Ni", "Ni", "Ni", "Ni", "Ni", "Ni", "Ni", "Ni", "Ni", "Ni", "Ni", "Ni"], "cartesian_positions_angstrom": [[1.218, 6.457, -14.31], [-4.593, 11.038, -14.268], [-0.882, 10.002, -14.264], [-4.293, 9.046, -14.262], [-0.465, 7.636, -14.236], [-2.143, 5.458, -14.186], [-2.464, 11.179, -14.103], [1.638, 4.094, -14.071], [-0.195, 1.876, -14.06], [-0.408, 3.89, -14.019], [3.222, 2.868, -13.983], [-2.495, 7.44, -13.975], [2.599, 6.038, -12.854], [1.935, 1.802, -12.845], [0.06, 5.577, -12.853], [-5.917, 10.33, -12.823], [-1.91, 8.977, -12.805], [0.418, 9.974, -12.677], [0.931, 7.708, -12.526], [-3.707, 10.246, -12.443], [-1.913, 6.61, -12.038], [0.207, 3.358, -12.004], [3.078, 3.734, -11.991], [0.038, 5.363, -10.528], [-6.095, 10.639, -10.5], [-1.552, 2.727, -10.46], [1.603, 2.596, -10.434], [0.026, 10.604, -10.428], [-1.577, 8.098, -10.386], [1.498, 8.005, -10.274], [-3.086, 10.62, -10.262], [0.026, 3.57, -9.843], [-1.526, 6.238, -9.837], [3.11, 3.557, -9.828], [-1.521, 11.524, -9.806], [1.539, 6.219, -9.749], [-4.617, 11.532, -9.714], [-0.028, 8.882, -9.679], [-3.108, 8.862, -9.661], [0.014, 3.559, -7.932], [3.088, 3.561, -7.923], [-1.532, 6.228, -7.898], [-1.532, 11.547, -7.884], [1.539, 6.211, -7.874], [1.53, 0.892, -7.851], [-0.014, 8.884, -7.821], [-3.088, 8.872, -7.812], [-1.526, 4.445, -7.289], [1.545, 4.432, -7.28], [-3.071, 12.444, -7.272], [-0.009, 1.794, -7.272], [-0.002, 7.095, -7.245], [-3.07, 7.09, -7.229], [-4.627, 9.772, -7.226], [-1.548, 9.779, -7.223], [-3.074, 12.44, -5.364], [-0.004, 1.786, -5.366], [-1.541, 9.775, -5.337], [-4.621, 9.77, -5.34], [-0.001, 7.098, -5.35], [-3.07, 7.098, -5.34], [1.542, 4.435, -5.371], [-1.531, 4.441, -5.372], [-1.544, 11.549, -4.714], [1.536, 0.897, -4.728], [-0.001, 8.877, -4.718], [-3.079, 8.879, -4.716], [1.544, 6.213, -4.734], [-1.535, 6.209, -4.719], [3.078, 3.556, -4.728], [0.002, 3.557, -4.73], [-1.538, 11.543, -2.832], [1.538, 0.888, -2.832], [0.0, 8.879, -2.832], [-3.076, 8.879, -2.832], [1.538, 6.215, -2.832], [-1.538, 6.215, -2.832], [3.076, 3.552, -2.832], [0.0, 3.552, -2.832], [0.0, 10.655, -2.209], [-3.076, 10.655, -2.209], [-3.076, 5.327, -2.209], [-1.538, 7.991, -2.209], [-1.538, 2.664, -2.209], [0.0, 5.327, -2.209], [0.0, 0.0, -2.209], [1.538, 2.664, -2.209], [0.0, 10.655, -0.315], [-3.076, 10.655, -0.315], [-3.076, 5.327, -0.315], [-1.538, 7.991, -0.315], [-1.538, 2.664, -0.315], [0.0, 5.327, -0.315], [0.0, 0.0, -0.315], [1.538, 2.664, -0.315], [-1.538, 11.543, 0.315], [1.538, 0.888, 0.315], [0.0, 8.879, 0.315], [-3.076, 8.879, 0.315], [1.538, 6.215, 0.315], [-1.538, 6.215, 0.315], [3.076, 3.552, 0.315], [0.0, 3.552, 0.315], [-1.538, 11.543, 2.203], [1.538, 0.888, 2.203], [0.0, 8.879, 2.203], [-3.076, 8.879, 2.203], [1.538, 6.215, 2.203], [-1.538, 6.215, 2.203], [3.076, 3.552, 2.203], [0.0, 3.552, 2.203], [-3.076, 12.431, 2.826], [0.0, 1.776, 2.826], [-1.538, 9.767, 2.826], [-4.614, 9.767, 2.826], [0.0, 7.103, 2.826], [-3.076, 7.103, 2.826], [1.538, 4.44, 2.826], [-1.538, 4.44, 2.826], [-3.071, 12.422, 4.72], [0.006, 1.762, 4.723], [-1.536, 9.771, 4.727], [-4.608, 9.766, 4.727], [-0.008, 7.114, 4.723], [-3.079, 7.11, 4.72], [1.53, 4.439, 4.707], [-1.542, 4.432, 4.708], [-1.529, 11.54, 5.37], [1.556, 0.879, 5.38], [0.002, 8.898, 5.38], [-3.073, 8.886, 5.37], [1.528, 6.22, 5.34], [-1.55, 6.204, 5.334], [3.06, 3.545, 5.334], [0.0, 3.54, 5.34], [3.042, 3.543, 7.208], [-1.561, 6.187, 7.208], [-0.006, 3.526, 7.22], [1.515, 6.219, 7.22], [-1.512, 11.558, 7.267], [-3.047, 8.891, 7.267], [0.001, 8.91, 7.286], [-4.584, 11.524, 7.286], [4.59, 2.68, 7.808], [-1.533, 7.959, 7.807], [3.048, 5.323, 7.796], [-0.016, 5.302, 7.797], [1.516, 7.979, 7.909], [1.519, 2.647, 7.909], [-4.58, 8.058, 7.956], [-3.0, 10.647, 7.956], [4.386, 3.04, 9.627], [-1.324, 7.604, 9.627], [-1.431, 2.521, 9.658], [-0.071, 5.49, 9.66], [1.201, 7.893, 9.821], [1.288, 2.417, 9.821], [-4.424, 8.3, 9.894], [-2.713, 10.661, 9.895], [-0.736, 9.203, 10.954], [-4.701, 10.735, 10.956], [-0.247, 3.743, 11.002], [1.581, 5.9, 11.004], [3.173, 1.951, 11.028], [-2.873, 7.095, 11.029], [-1.116, 11.378, 11.79], [-3.001, 9.323, 11.791], [3.089, 4.282, 11.88], [-0.898, 5.855, 11.883], [0.86, 7.852, 12.078], [1.082, 2.141, 12.077], [0.867, 4.331, 13.145], [-1.966, 3.905, 13.147], [-1.337, 7.894, 13.126], [0.018, 0.217, 13.127], [-4.52, 9.716, 13.11], [-1.534, 9.869, 13.114], [-2.469, 6.211, 13.18], [2.61, 2.743, 13.178], [-3.322, 11.377, 13.157], [-4.11, 7.41, 13.156], [-0.413, 2.716, 13.206], [0.609, 6.27, 13.206], [3.021, 4.289, 14.383], [0.923, 7.833, 14.454], [-1.142, 11.375, 14.358], [1.099, 2.206, 14.454], [-0.923, 5.793, 14.386], [-3.023, 9.299, 14.359], [-4.713, 10.681, 15.225], [-0.587, 3.622, 15.236], [-2.638, 7.155, 15.226], [3.346, 2.124, 15.226], [1.309, 5.666, 15.237], [-0.794, 9.218, 15.226], [-0.21, 1.356, 16.478], [-2.25, 4.921, 16.481], [-4.32, 8.451, 16.451], [1.607, 3.577, 16.48], [-0.467, 7.125, 16.48], [-2.524, 10.673, 16.452], [1.836, 1.58, 16.462], [-0.206, 5.15, 16.476], [-2.282, 8.692, 16.478], [-1.296, 12.319, 16.478], [2.823, 5.235, 16.479], [0.75, 8.784, 16.463], [3.334, 2.116, 17.709], [1.294, 5.679, 17.713], [-0.769, 9.226, 17.707], [-4.692, 10.7, 17.707], [-0.579, 3.606, 17.714], [-2.651, 7.147, 17.71], [2.988, 4.285, 18.543], [0.921, 7.834, 18.547], [-1.12, 11.385, 18.536], [1.103, 2.206, 18.544], [-0.946, 5.766, 18.548], [-3.004, 9.309, 18.536], [0.037, 0.307, 19.779], [-2.016, 3.866, 19.78], [-4.072, 7.406, 19.78], [-3.297, 11.409, 19.78], [0.808, 4.312, 19.779], [-1.257, 7.863, 19.781], [2.611, 2.74, 19.781], [0.556, 6.292, 19.789], [-1.503, 9.846, 19.777], [-0.416, 2.666, 19.78], [-2.476, 6.204, 19.784], [-4.523, 9.758, 19.779], [2.988, 4.289, 21.017], [0.926, 7.831, 21.028], [-1.118, 11.383, 21.019], [1.107, 2.21, 21.02], [-0.954, 5.769, 21.028], [-3.003, 9.305, 21.018], [-4.688, 10.702, 21.849], [-0.583, 3.609, 21.847], [-2.656, 7.145, 21.859], [3.346, 2.126, 21.85], [1.283, 5.671, 21.848], [-0.77, 9.219, 21.85], [-0.198, 1.362, 23.082], [-2.254, 4.911, 23.113], [-4.314, 8.465, 23.094], [1.61, 3.566, 23.087], [-0.479, 7.122, 23.113], [-2.517, 10.677, 23.092], [1.856, 1.587, 23.091], [-0.223, 5.147, 23.094], [-2.282, 8.686, 23.089], [-1.284, 12.334, 23.088], [2.82, 5.224, 23.069], [0.741, 8.761, 23.1], [3.378, 2.106, 24.342], [1.304, 5.663, 24.301], [-0.808, 9.264, 24.309], [-4.697, 10.733, 24.334], [-0.572, 3.58, 24.315], [-2.662, 7.118, 24.336], [2.989, 4.236, 25.166], [0.859, 7.801, 25.185], [-1.074, 11.438, 25.199], [1.176, 2.214, 25.175], [-0.891, 5.757, 25.257], [-3.093, 9.302, 25.188]]}, "structure_relaxed_in_r2scan": {"lattice_angstrom": [[4.614, 2.664, 0.0], [-6.152, 10.655, 0.0], [3.003, -1.138, 40.553]], "species": ["B", "B", "B", "Ni", "Ni", "Ni", "Ni", "Ni", "Ni", "B", "B", "B", "Ni", "Ni", "Ni", "Ni", "Ni", "Ni", "Si", "Si", "Ni", "Ni", "Ni", "Si", "Si", "Si", "Si", "Si", "Si", "Si", "Si", "C", "C", "C", "C", "C", "C", "C", "C", "Si", "Si", "Si", "Si", "Si", "Si", "Si", "Si", "C", "C", "C", "C", "C", "C", "C", "C", "Si", "Si", "Si", "Si", "Si", "Si", "Si", "Si", "C", "C", "C", "C", "C", "C", "C", "C", "Si", "Si", "Si", "Si", "Si", "Si", "Si", "Si", "C", "C", "C", "C", "C", "C", "C", "C", "Si", "Si", "Si", "Si", "Si", "Si", "Si", "Si", "C", "C", "C", "C", "C", "C", "C", "C", "Si", "Si", "Si", "Si", "Si", "Si", "Si", "Si", "C", "C", "C", "C", "C", "C", "C", "C", "Si", "Si", "Si", "Si", "Si", "Si", "Si", "Si", "C", "C", "C", "C", "C", "C", "C", "C", "Si", "Si", "Si", "Si", "Si", "Si", "Si", "Si", "C", "C", "C", "C", "C", "C", "C", "C", "Si", "Si", "Si", "Si", "Si", "Si", "Si", "Si", "Ni", "Ni", "Ni", "Ni", "Ni", "Ni", "Ni", "Ni", "Ni", "Ni", "Ni", "Ni", "Ni", "Ni", "Ni", "Ni", "B", "B", "B", "B", "Ni", "Ni", "B", "B", "Ni", "Ni", "Ni", "Ni", "Ni", "Ni", "Ni", "Ni", "Ni", "Ni", "Ni", "Ni", "Ni", "Ni", "Ni", "Ni", "Ni", "Ni", "B", "B", "B", "B", "B", "B", "Ni", "Ni", "Ni", "Ni", "Ni", "Ni", "Ni", "Ni", "Ni", "Ni", "Ni", "Ni", "Ni", "Ni", "Ni", "Ni", "Ni", "Ni", "B", "B", "B", "B", "B", "B", "Ni", "Ni", "Ni", "Ni", "Ni", "Ni", "Ni", "Ni", "Ni", "Ni", "Ni", "Ni", "Ni", "Ni", "Ni", "Ni", "Ni", "Ni", "B", "B", "B", "B", "B", "B", "Ni", "Ni", "Ni", "Ni", "Ni", "Ni", "Ni", "Ni", "Ni", "Ni", "Ni", "Ni"], "cartesian_positions_angstrom": [[1.226, 6.455, -14.298], [-4.59, 11.056, -14.268], [-0.877, 10.022, -14.24], [-4.271, 9.064, -14.251], [-0.435, 7.663, -14.205], [-2.126, 5.452, -14.188], [-2.46, 11.212, -14.116], [1.644, 4.117, -14.079], [-0.182, 1.89, -14.071], [-0.407, 3.903, -14.019], [3.223, 2.882, -13.997], [-2.476, 7.464, -13.971], [2.613, 6.026, -12.854], [1.93, 1.819, -12.85], [0.086, 5.578, -12.836], [-5.905, 10.363, -12.823], [-1.892, 9.012, -12.78], [0.442, 9.972, -12.685], [0.988, 7.702, -12.512], [-3.688, 10.283, -12.448], [-1.867, 6.67, -12.082], [0.2, 3.347, -12.018], [3.053, 3.738, -12.005], [0.024, 5.359, -10.516], [-6.094, 10.621, -10.501], [-1.561, 2.726, -10.448], [1.599, 2.588, -10.427], [0.024, 10.586, -10.451], [-1.586, 8.1, -10.387], [1.477, 7.987, -10.278], [-3.088, 10.61, -10.263], [0.022, 3.563, -9.837], [-1.542, 6.228, -9.833], [3.109, 3.552, -9.828], [-1.522, 11.513, -9.805], [1.528, 6.206, -9.731], [-4.619, 11.525, -9.712], [-0.031, 8.871, -9.672], [-3.117, 8.856, -9.662], [0.012, 3.552, -7.925], [3.088, 3.555, -7.921], [-1.538, 6.224, -7.898], [-1.533, 11.538, -7.89], [1.536, 6.201, -7.865], [1.528, 0.888, -7.854], [-0.02, 8.876, -7.821], [-3.094, 8.866, -7.817], [-1.529, 4.441, -7.281], [1.545, 4.424, -7.269], [-3.072, 12.438, -7.267], [-0.008, 1.788, -7.264], [-0.006, 7.089, -7.236], [-3.076, 7.086, -7.223], [-4.629, 9.766, -7.222], [-1.552, 9.772, -7.217], [-3.073, 12.435, -5.364], [-0.006, 1.782, -5.364], [-1.544, 9.772, -5.337], [-4.623, 9.767, -5.342], [-0.003, 7.095, -5.348], [-3.073, 7.094, -5.339], [1.541, 4.431, -5.367], [-1.533, 4.44, -5.369], [-1.544, 11.546, -4.71], [1.536, 0.894, -4.726], [-0.004, 8.875, -4.715], [-3.08, 8.876, -4.713], [1.543, 6.211, -4.73], [-1.537, 6.209, -4.715], [3.077, 3.552, -4.724], [0.001, 3.554, -4.726], [-1.538, 11.543, -2.832], [1.538, 0.888, -2.832], [0.0, 8.879, -2.832], [-3.076, 8.879, -2.832], [1.538, 6.215, -2.832], [-1.538, 6.215, -2.832], [3.076, 3.552, -2.832], [0.0, 3.552, -2.832], [0.0, 10.655, -2.209], [-3.076, 10.655, -2.209], [-3.076, 5.327, -2.209], [-1.538, 7.991, -2.209], [-1.538, 2.664, -2.209], [0.0, 5.327, -2.209], [0.0, 0.0, -2.209], [1.538, 2.664, -2.209], [0.0, 10.655, -0.315], [-3.076, 10.655, -0.315], [-3.076, 5.327, -0.315], [-1.538, 7.991, -0.315], [-1.538, 2.664, -0.315], [0.0, 5.327, -0.315], [0.0, 0.0, -0.315], [1.538, 2.664, -0.315], [-1.538, 11.543, 0.315], [1.538, 0.888, 0.315], [0.0, 8.879, 0.315], [-3.076, 8.879, 0.315], [1.538, 6.215, 0.315], [-1.538, 6.215, 0.315], [3.076, 3.552, 0.315], [0.0, 3.552, 0.315], [-1.538, 11.543, 2.203], [1.538, 0.888, 2.203], [0.0, 8.879, 2.203], [-3.076, 8.879, 2.203], [1.538, 6.215, 2.203], [-1.538, 6.215, 2.203], [3.076, 3.552, 2.203], [0.0, 3.552, 2.203], [-3.076, 12.431, 2.826], [0.0, 1.776, 2.826], [-1.538, 9.767, 2.826], [-4.614, 9.767, 2.826], [0.0, 7.103, 2.826], [-3.076, 7.103, 2.826], [1.538, 4.44, 2.826], [-1.538, 4.44, 2.826], [-3.072, 12.423, 4.721], [0.003, 1.765, 4.725], [-1.536, 9.772, 4.728], [-4.608, 9.765, 4.728], [-0.008, 7.11, 4.725], [-3.08, 7.11, 4.721], [1.529, 4.439, 4.709], [-1.543, 4.431, 4.709], [-1.529, 11.54, 5.366], [1.555, 0.88, 5.374], [0.002, 8.896, 5.374], [-3.074, 8.887, 5.366], [1.529, 6.219, 5.337], [-1.553, 6.203, 5.33], [3.058, 3.544, 5.33], [-0.001, 3.541, 5.337], [3.041, 3.543, 7.206], [-1.563, 6.188, 7.206], [-0.008, 3.529, 7.221], [1.514, 6.219, 7.221], [-1.514, 11.558, 7.266], [-3.05, 8.892, 7.266], [-0.0, 8.904, 7.28], [-4.592, 11.529, 7.28], [4.588, 2.678, 7.797], [-1.538, 7.96, 7.797], [3.048, 5.323, 7.79], [-0.018, 5.305, 7.79], [1.51, 7.978, 7.909], [1.514, 2.645, 7.908], [-4.581, 8.054, 7.954], [-3.006, 10.651, 7.954], [4.372, 3.032, 9.615], [-1.339, 7.596, 9.615], [-1.408, 2.529, 9.649], [-0.052, 5.506, 9.649], [1.157, 7.865, 9.815], [1.241, 2.396, 9.815], [-4.409, 8.254, 9.886], [-2.745, 10.698, 9.885], [-0.721, 9.19, 10.955], [-4.704, 10.76, 10.955], [-0.234, 3.768, 10.992], [1.608, 5.9, 10.992], [3.152, 1.982, 11.032], [-2.858, 7.063, 11.031], [-1.116, 11.39, 11.74], [-2.995, 9.317, 11.739], [3.122, 4.308, 11.908], [-0.86, 5.873, 11.909], [0.866, 7.844, 12.083], [1.077, 2.151, 12.083], [0.879, 4.332, 13.152], [-1.959, 3.918, 13.151], [-1.316, 7.908, 13.151], [0.042, 0.229, 13.15], [-4.511, 9.71, 13.092], [-1.533, 9.879, 13.092], [-2.457, 6.218, 13.18], [2.622, 2.751, 13.18], [-3.306, 11.382, 13.143], [-4.097, 7.424, 13.143], [-0.405, 2.731, 13.232], [0.626, 6.27, 13.232], [3.016, 4.291, 14.396], [0.93, 7.852, 14.453], [-1.132, 11.369, 14.339], [1.117, 2.203, 14.452], [-0.926, 5.789, 14.396], [-3.02, 9.312, 14.339], [-4.716, 10.673, 15.228], [-0.584, 3.613, 15.241], [-2.636, 7.166, 15.226], [3.354, 2.12, 15.225], [1.301, 5.675, 15.242], [-0.802, 9.22, 15.228], [-0.214, 1.353, 16.48], [-2.258, 4.92, 16.483], [-4.323, 8.456, 16.444], [1.599, 3.572, 16.48], [-0.472, 7.123, 16.482], [-2.525, 10.668, 16.446], [1.837, 1.575, 16.458], [-0.21, 5.148, 16.479], [-2.281, 8.691, 16.485], [-1.299, 12.318, 16.483], [2.818, 5.232, 16.479], [0.746, 8.788, 16.456], [3.33, 2.114, 17.708], [1.293, 5.675, 17.715], [-0.763, 9.225, 17.71], [-4.691, 10.703, 17.708], [-0.586, 3.606, 17.716], [-2.656, 7.146, 17.708], [2.99, 4.287, 18.549], [0.928, 7.833, 18.553], [-1.114, 11.388, 18.538], [1.104, 2.211, 18.548], [-0.942, 5.769, 18.553], [-2.997, 9.314, 18.537], [0.043, 0.31, 19.78], [-2.008, 3.867, 19.784], [-4.061, 7.412, 19.781], [-3.293, 11.414, 19.778], [0.811, 4.317, 19.783], [-1.249, 7.866, 19.782], [2.614, 2.745, 19.781], [0.561, 6.297, 19.795], [-1.496, 9.85, 19.778], [-0.412, 2.664, 19.785], [-2.468, 6.206, 19.787], [-4.517, 9.759, 19.778], [2.992, 4.285, 21.02], [0.935, 7.834, 21.031], [-1.113, 11.384, 21.018], [1.108, 2.216, 21.019], [-0.948, 5.77, 21.027], [-3.001, 9.313, 21.017], [-4.698, 10.704, 21.853], [-0.59, 3.608, 21.856], [-2.654, 7.148, 21.863], [3.341, 2.114, 21.854], [1.285, 5.671, 21.856], [-0.772, 9.217, 21.853], [-0.212, 1.361, 23.086], [-2.259, 4.911, 23.125], [-4.317, 8.466, 23.093], [1.602, 3.565, 23.088], [-0.482, 7.12, 23.121], [-2.527, 10.668, 23.096], [1.847, 1.584, 23.094], [-0.216, 5.14, 23.099], [-2.279, 8.681, 23.091], [-1.291, 12.329, 23.09], [2.814, 5.232, 23.082], [0.739, 8.772, 23.095], [3.368, 2.112, 24.34], [1.298, 5.663, 24.316], [-0.803, 9.258, 24.314], [-4.704, 10.727, 24.337], [-0.575, 3.585, 24.326], [-2.666, 7.12, 24.346], [2.991, 4.248, 25.173], [0.87, 7.808, 25.197], [-1.079, 11.437, 25.19], [1.172, 2.218, 25.171], [-0.894, 5.766, 25.269], [-3.085, 9.303, 25.19]]}}, {"contact_face": "(001)", "contact_strains_percent": [3.7, -6.2], "area_angstrom2": 32.8, "formula": "C32B10Ni35Si36", "electron_barrier_eV": 1.21, "hole_barrier_eV": 1.92, "interface_energy_J_per_m2": 1.34, "rough_electron_barrier_at_the_opposite_face_eV": 1.44, "k_mesh": [6, 4, 1], "largest_force_eV_per_angstrom": 0.055, "relaxation_settled": true, "thickest_mixed_layer_angstrom": 0.0, "contact_atoms": 45, "contact_atoms_over_3.6_angstrom_from_the_semiconductors": 28, "structure_from_the_learned_potential": {"lattice_angstrom": [[4.614, 2.664, 0.0], [-3.076, 5.327, 0.0], [0.106, 0.054, 34.641]], "species": ["Ni", "Ni", "Ni", "B", "B", "Ni", "Ni", "Ni", "Ni", "Ni", "Si", "Si", "Si", "Si", "C", "C", "C", "C", "Si", "Si", "Si", "Si", "C", "C", "C", "C", "Si", "Si", "Si", "Si", "C", "C", "C", "C", "Si", "Si", "Si", "Si", "C", "C", "C", "C", "Si", "Si", "Si", "Si", "C", "C", "C", "C", "Si", "Si", "Si", "Si", "C", "C", "C", "C", "Si", "Si", "Si", "Si", "C", "C", "C", "C", "Si", "Si", "Si", "Si", "C", "C", "C", "C", "Si", "Si", "Si", "Si", "Ni", "Ni", "Ni", "Ni", "Ni", "Ni", "B", "B", "Ni", "Ni", "Ni", "Ni", "Ni", "Ni", "B", "B", "Ni", "Ni", "Ni", "Ni", "Ni", "Ni", "B", "B", "Ni", "Ni", "Ni", "Ni", "Ni", "Ni", "B", "B", "Ni", "Ni", "Ni"], "cartesian_positions_angstrom": [[2.574, 2.85, -14.021], [0.676, 6.138, -14.02], [3.04, 5.311, -13.811], [-1.247, 6.388, -13.486], [1.38, 4.353, -13.12], [-2.892, 5.44, -12.872], [0.655, 2.513, -12.57], [-0.578, 4.648, -12.569], [1.633, 5.951, -11.846], [2.889, 3.773, -11.847], [-3.041, 5.352, -10.509], [-0.04, 5.301, -10.402], [1.492, 2.648, -10.403], [-1.476, 2.702, -10.304], [1.534, 6.24, -9.784], [3.092, 3.541, -9.783], [-1.54, 6.217, -9.764], [0.021, 3.567, -9.689], [1.536, 6.223, -7.891], [3.079, 3.55, -7.89], [-1.542, 6.216, -7.878], [0.007, 3.558, -7.825], [-0.002, 7.105, -7.266], [1.55, 4.449, -7.253], [-1.546, 4.444, -7.249], [-0.002, 1.771, -7.248], [0.0, 7.105, -5.36], [-0.001, 1.774, -5.351], [1.544, 4.445, -5.352], [-1.542, 4.443, -5.352], [1.537, 6.219, -4.722], [1.539, 0.89, -4.724], [3.076, 3.551, -4.722], [0.0, 3.554, -4.727], [1.538, 6.215, -2.832], [1.538, 0.888, -2.832], [3.076, 3.552, -2.832], [0.0, 3.552, -2.832], [3.076, 5.327, -2.209], [0.0, 5.327, -2.209], [0.0, 0.0, -2.209], [1.538, 2.664, -2.209], [3.076, 5.327, -0.315], [0.0, 5.327, -0.315], [0.0, 0.0, -0.315], [1.538, 2.664, -0.315], [1.538, 6.215, 0.315], [1.538, 0.888, 0.315], [3.076, 3.552, 0.315], [0.0, 3.552, 0.315], [1.538, 6.215, 2.203], [1.538, 0.888, 2.203], [3.076, 3.552, 2.203], [0.0, 3.552, 2.203], [0.0, 7.103, 2.826], [0.0, 1.776, 2.826], [1.538, 4.44, 2.826], [-1.538, 4.44, 2.826], [0.002, 7.104, 4.727], [-0.002, 1.777, 4.713], [1.536, 4.438, 4.721], [-1.537, 4.436, 4.712], [1.549, 6.21, 5.362], [1.529, 0.882, 5.341], [3.077, 3.563, 5.361], [-0.006, 3.547, 5.358], [-1.555, 6.203, 7.222], [0.0, 3.549, 7.248], [1.554, 6.212, 7.251], [3.082, 3.564, 7.25], [1.544, 2.66, 7.81], [0.003, 5.33, 7.809], [4.59, 2.649, 7.876], [-1.525, 2.669, 7.968], [1.74, 2.489, 9.66], [-0.045, 5.586, 9.658], [4.28, 2.471, 9.769], [-1.254, 2.825, 9.9], [0.634, 3.918, 10.966], [-1.61, 4.8, 11.01], [0.276, 1.531, 11.012], [2.771, 3.002, 11.689], [0.906, 6.228, 11.695], [-1.444, 2.719, 12.181], [-1.11, 6.461, 12.348], [1.535, 4.437, 12.742], [0.317, 0.181, 13.094], [0.813, 2.632, 13.185], [-0.39, 4.713, 13.186], [1.778, 5.955, 14.078], [2.971, 3.887, 14.077], [-0.482, 6.824, 14.264], [-0.823, 3.074, 14.411], [1.139, 7.759, 14.99], [0.778, 3.999, 15.3], [0.383, 1.587, 15.356], [-1.509, 4.864, 15.358], [2.711, 2.928, 16.294], [0.817, 6.208, 16.294], [-1.516, 2.674, 16.349], [-1.163, 6.43, 16.648], [1.493, 4.411, 17.208], [-2.772, 5.501, 17.442], [0.678, 2.582, 17.559], [-0.5, 4.62, 17.56], [1.879, 5.993, 18.46], [3.055, 3.954, 18.462], [-0.442, 6.845, 18.54], [-0.787, 3.094, 18.923], [1.18, 7.781, 19.38], [0.84, 4.035, 19.595], [0.452, 1.62, 19.785], [-1.446, 4.904, 19.786]]}, "structure_relaxed_in_r2scan": {"lattice_angstrom": [[4.614, 2.664, 0.0], [-3.076, 5.327, 0.0], [0.09, 0.046, 34.652]], "species": ["Ni", "Ni", "Ni", "B", "B", "Ni", "Ni", "Ni", "Ni", "Ni", "Si", "Si", "Si", "Si", "C", "C", "C", "C", "Si", "Si", "Si", "Si", "C", "C", "C", "C", "Si", "Si", "Si", "Si", "C", "C", "C", "C", "Si", "Si", "Si", "Si", "C", "C", "C", "C", "Si", "Si", "Si", "Si", "C", "C", "C", "C", "Si", "Si", "Si", "Si", "C", "C", "C", "C", "Si", "Si", "Si", "Si", "C", "C", "C", "C", "Si", "Si", "Si", "Si", "C", "C", "C", "C", "Si", "Si", "Si", "Si", "Ni", "Ni", "Ni", "Ni", "Ni", "Ni", "B", "B", "Ni", "Ni", "Ni", "Ni", "Ni", "Ni", "B", "B", "Ni", "Ni", "Ni", "Ni", "Ni", "Ni", "B", "B", "Ni", "Ni", "Ni", "Ni", "Ni", "Ni", "B", "B", "Ni", "Ni", "Ni"], "cartesian_positions_angstrom": [[2.58, 2.853, -14.038], [0.682, 6.141, -14.038], [3.053, 5.318, -13.838], [-1.23, 6.397, -13.474], [1.393, 4.36, -13.135], [-2.881, 5.444, -12.882], [0.662, 2.512, -12.563], [-0.572, 4.651, -12.564], [1.628, 5.946, -11.858], [2.884, 3.768, -11.859], [-3.04, 5.351, -10.518], [-0.046, 5.297, -10.402], [1.487, 2.643, -10.402], [-1.481, 2.699, -10.308], [1.525, 6.235, -9.784], [3.084, 3.534, -9.784], [-1.543, 6.215, -9.759], [0.018, 3.564, -9.68], [1.532, 6.22, -7.895], [3.075, 3.547, -7.895], [-1.544, 6.214, -7.878], [0.002, 3.554, -7.826], [-0.004, 7.102, -7.258], [1.546, 4.446, -7.249], [-1.55, 4.44, -7.241], [-0.007, 1.768, -7.242], [-0.001, 7.104, -5.36], [-0.003, 1.771, -5.352], [1.542, 4.443, -5.354], [-1.545, 4.441, -5.352], [1.535, 6.216, -4.718], [1.538, 0.889, -4.719], [3.075, 3.55, -4.717], [-0.0, 3.552, -4.724], [1.538, 6.215, -2.832], [1.538, 0.888, -2.832], [3.076, 3.552, -2.832], [0.0, 3.552, -2.832], [3.076, 5.327, -2.209], [0.0, 5.327, -2.209], [0.0, 0.0, -2.209], [1.538, 2.664, -2.209], [3.076, 5.327, -0.315], [0.0, 5.327, -0.315], [0.0, 0.0, -0.315], [1.538, 2.664, -0.315], [1.538, 6.215, 0.315], [1.538, 0.888, 0.315], [3.076, 3.552, 0.315], [0.0, 3.552, 0.315], [1.538, 6.215, 2.203], [1.538, 0.888, 2.203], [3.076, 3.552, 2.203], [0.0, 3.552, 2.203], [0.0, 7.103, 2.826], [0.0, 1.776, 2.826], [1.538, 4.44, 2.826], [-1.538, 4.44, 2.826], [0.001, 7.104, 4.732], [-0.003, 1.778, 4.716], [1.535, 4.437, 4.724], [-1.538, 4.435, 4.716], [1.549, 6.21, 5.357], [1.528, 0.882, 5.342], [3.078, 3.564, 5.356], [-0.006, 3.548, 5.36], [-1.552, 6.207, 7.225], [0.004, 3.553, 7.26], [1.557, 6.216, 7.249], [3.087, 3.568, 7.249], [1.553, 2.664, 7.81], [0.008, 5.339, 7.81], [4.592, 2.65, 7.872], [-1.521, 2.673, 7.972], [1.728, 2.483, 9.658], [-0.062, 5.581, 9.658], [4.278, 2.469, 9.762], [-1.253, 2.826, 9.907], [0.61, 3.903, 10.961], [-1.616, 4.805, 11.007], [0.28, 1.524, 11.006], [2.776, 3.021, 11.667], [0.929, 6.22, 11.668], [-1.428, 2.726, 12.2], [-1.098, 6.468, 12.342], [1.542, 4.441, 12.718], [0.32, 0.183, 13.095], [0.832, 2.636, 13.19], [-0.377, 4.728, 13.19], [1.78, 5.957, 14.07], [2.975, 3.888, 14.07], [-0.492, 6.818, 14.279], [-0.814, 3.08, 14.403], [1.138, 7.758, 14.978], [0.79, 4.006, 15.298], [0.377, 1.582, 15.369], [-1.515, 4.86, 15.369], [2.712, 2.927, 16.291], [0.816, 6.21, 16.291], [-1.501, 2.683, 16.345], [-1.162, 6.431, 16.646], [1.501, 4.416, 17.202], [-2.77, 5.502, 17.459], [0.683, 2.589, 17.57], [-0.491, 4.622, 17.57], [1.887, 5.997, 18.455], [3.063, 3.96, 18.456], [-0.445, 6.844, 18.536], [-0.785, 3.096, 18.925], [1.175, 7.78, 19.382], [0.852, 4.042, 19.596], [0.45, 1.618, 19.796], [-1.448, 4.905, 19.796]]}}, {"contact_face": "(010)", "contact_strains_percent": [6.3, 3.7], "area_angstrom2": 49.2, "formula": "C48B16Ni52Si54", "electron_barrier_eV": 1.13, "hole_barrier_eV": 2.01, "interface_energy_J_per_m2": 1.35, "rough_electron_barrier_at_the_opposite_face_eV": 1.09, "k_mesh": [6, 4, 1], "largest_force_eV_per_angstrom": 0.049, "relaxation_settled": true, "thickest_mixed_layer_angstrom": 0.0, "contact_atoms": 68, "contact_atoms_over_3.6_angstrom_from_the_semiconductors": 40, "structure_from_the_learned_potential": {"lattice_angstrom": [[4.614, 2.664, 0.0], [-4.614, 7.991, 0.0], [3.389, -0.909, 35.276]], "species": ["Ni", "Ni", "Ni", "Ni", "Ni", "Ni", "Ni", "Ni", "B", "B", "B", "B", "Ni", "Ni", "Ni", "Ni", "Ni", "Ni", "Ni", "Ni", "Si", "Si", "Si", "Si", "Si", "Si", "C", "C", "C", "C", "C", "C", "Si", "Si", "Si", "Si", "Si", "Si", "C", "C", "C", "C", "C", "C", "Si", "Si", "Si", "Si", "Si", "Si", "C", "C", "C", "C", "C", "C", "Si", "Si", "Si", "Si", "Si", "Si", "C", "C", "C", "C", "C", "C", "Si", "Si", "Si", "Si", "Si", "Si", "C", "C", "C", "C", "C", "C", "Si", "Si", "Si", "Si", "Si", "Si", "C", "C", "C", "C", "C", "C", "Si", "Si", "Si", "Si", "Si", "Si", "C", "C", "C", "C", "C", "C", "Si", "Si", "Si", "Si", "Si", "Si", "C", "C", "C", "C", "C", "C", "Si", "Si", "Si", "Si", "Si", "Si", "Ni", "Ni", "Ni", "Ni", "Ni", "Ni", "Ni", "Ni", "Ni", "Ni", "B", "B", "Ni", "B", "B", "Ni", "Ni", "Ni", "Ni", "Ni", "Ni", "Ni", "Ni", "Ni", "Ni", "Ni", "Ni", "Ni", "B", "B", "B", "B", "Ni", "Ni", "Ni", "Ni", "Ni", "Ni", "Ni", "Ni", "Ni", "Ni", "Ni", "Ni", "B", "B", "B", "B"], "cartesian_positions_angstrom": [[0.249, 6.83, -15.022], [-1.649, 4.801, -15.02], [0.664, 0.824, -14.892], [2.578, 2.849, -14.888], [-2.118, 7.221, -14.313], [2.109, 5.224, -14.312], [-0.229, 9.246, -14.219], [0.198, 3.184, -14.22], [-0.461, 7.493, -13.217], [-1.436, 3.855, -13.216], [-3.672, 7.788, -13.085], [1.826, 3.597, -13.083], [1.534, 7.683, -12.983], [-0.275, 5.489, -12.981], [1.997, 1.611, -12.661], [3.926, 3.599, -12.653], [-2.042, 6.991, -12.026], [1.951, 5.406, -12.023], [0.103, 3.322, -11.869], [-0.153, 9.09, -11.87], [-0.024, 5.319, -10.559], [1.517, 7.98, -10.56], [0.003, 0.103, -10.379], [1.625, 2.619, -10.379], [-1.462, 2.57, -10.258], [-1.582, 8.107, -10.256], [1.539, 6.2, -9.893], [-1.553, 6.228, -9.89], [0.019, 8.91, -9.77], [0.033, 3.557, -9.77], [3.085, 3.513, -9.644], [1.507, 0.92, -9.645], [-1.548, 6.221, -7.937], [1.536, 6.208, -7.938], [0.014, 3.557, -7.878], [0.01, 8.892, -7.878], [3.079, 3.54, -7.791], [1.527, 0.9, -7.792], [-1.545, 4.444, -7.312], [-0.001, 7.098, -7.312], [1.533, 4.453, -7.253], [-3.069, 7.096, -7.254], [-1.526, 9.755, -7.212], [-0.007, 1.795, -7.211], [-1.531, 9.762, -5.328], [-0.002, 1.787, -5.327], [0.001, 7.1, -5.379], [-3.07, 7.096, -5.35], [1.533, 4.451, -5.35], [-1.542, 4.445, -5.379], [0.007, 8.87, -4.725], [1.537, 0.884, -4.719], [1.538, 6.224, -4.736], [-1.532, 6.214, -4.736], [3.071, 3.555, -4.719], [-0.006, 3.565, -4.726], [0.0, 8.879, -2.832], [1.538, 0.888, -2.832], [1.538, 6.215, -2.832], [-1.538, 6.215, -2.832], [3.076, 3.552, -2.832], [0.0, 3.552, -2.832], [-3.076, 5.327, -2.209], [-1.538, 7.991, -2.209], [-1.538, 2.664, -2.209], [0.0, 5.327, -2.209], [0.0, 0.0, -2.209], [1.538, 2.664, -2.209], [-3.076, 5.327, -0.315], [-1.538, 7.991, -0.315], [-1.538, 2.664, -0.315], [0.0, 5.327, -0.315], [0.0, 0.0, -0.315], [1.538, 2.664, -0.315], [0.0, 8.879, 0.315], [1.538, 0.888, 0.315], [1.538, 6.215, 0.315], [-1.538, 6.215, 0.315], [3.076, 3.552, 0.315], [0.0, 3.552, 0.315], [0.0, 8.879, 2.203], [1.538, 0.888, 2.203], [1.538, 6.215, 2.203], [-1.538, 6.215, 2.203], [3.076, 3.552, 2.203], [0.0, 3.552, 2.203], [-1.538, 9.767, 2.826], [0.0, 1.776, 2.826], [0.0, 7.103, 2.826], [-3.076, 7.103, 2.826], [1.538, 4.44, 2.826], [-1.538, 4.44, 2.826], [-1.532, 9.766, 4.7], [0.012, 1.783, 4.697], [-0.006, 7.092, 4.737], [-3.075, 7.091, 4.727], [1.532, 4.452, 4.712], [-1.548, 4.439, 4.734], [-0.012, 8.869, 5.362], [1.551, 0.885, 5.331], [1.532, 6.214, 5.401], [-1.542, 6.207, 5.407], [3.084, 3.564, 5.296], [-0.003, 3.554, 5.345], [3.098, 3.583, 7.144], [-3.054, 8.875, 7.198], [0.002, 3.55, 7.223], [-0.034, 8.871, 7.248], [1.532, 6.208, 7.318], [-1.548, 6.195, 7.327], [1.576, 2.682, 7.744], [0.006, 0.017, 7.767], [-1.513, 2.655, 7.884], [1.482, 8.008, 7.922], [0.01, 5.277, 7.942], [-1.568, 7.983, 7.947], [1.854, 2.848, 9.547], [-0.079, 0.188, 9.602], [3.183, 5.064, 9.802], [1.323, 8.132, 9.815], [0.119, 5.081, 9.866], [-1.764, 7.96, 9.879], [0.683, 1.716, 10.935], [1.565, 6.31, 10.965], [3.199, 1.904, 10.979], [-1.528, 5.915, 11.014], [-3.522, 7.273, 11.324], [1.668, 3.983, 11.47], [-0.255, 7.873, 11.559], [-0.756, 3.584, 11.557], [3.922, 3.678, 12.79], [0.064, 5.571, 12.833], [-0.424, 9.599, 12.836], [0.653, 2.575, 12.833], [-2.73, 5.019, 12.898], [2.127, 5.582, 12.877], [-1.685, 6.787, 12.911], [-2.39, 9.109, 12.912], [-3.391, 7.205, 13.936], [1.705, 3.88, 13.931], [-0.9, 3.373, 13.977], [-0.438, 7.886, 14.008], [-1.418, 5.741, 14.796], [0.799, 1.671, 14.757], [1.347, 6.271, 14.798], [3.525, 2.264, 14.746], [0.336, 4.239, 15.955], [-2.015, 8.159, 15.919], [3.166, 4.554, 15.906], [0.911, 8.555, 15.99], [-0.301, 6.939, 15.994], [1.95, 2.924, 15.932], [-1.666, 3.987, 15.974], [-4.033, 7.939, 15.934], [-1.461, 5.7, 17.168], [0.853, 1.673, 17.134], [1.298, 6.274, 17.17], [3.582, 2.253, 17.127], [1.782, 3.875, 17.878], [-0.539, 7.879, 17.937], [-0.961, 3.289, 17.874], [-3.276, 7.323, 17.946], [-0.02, 5.346, 19.079], [2.333, 1.352, 19.072], [-2.9, 5.068, 19.082], [-0.584, 1.0, 19.066], [1.995, 5.62, 19.065], [-0.265, 9.587, 19.139], [0.648, 2.621, 19.058], [-1.661, 6.67, 19.144]]}, "structure_relaxed_in_r2scan": {"lattice_angstrom": [[4.614, 2.664, 0.0], [-4.614, 7.991, 0.0], [3.38, -0.92, 35.234]], "species": ["Ni", "Ni", "Ni", "Ni", "Ni", "Ni", "Ni", "Ni", "B", "B", "B", "B", "Ni", "Ni", "Ni", "Ni", "Ni", "Ni", "Ni", "Ni", "Si", "Si", "Si", "Si", "Si", "Si", "C", "C", "C", "C", "C", "C", "Si", "Si", "Si", "Si", "Si", "Si", "C", "C", "C", "C", "C", "C", "Si", "Si", "Si", "Si", "Si", "Si", "C", "C", "C", "C", "C", "C", "Si", "Si", "Si", "Si", "Si", "Si", "C", "C", "C", "C", "C", "C", "Si", "Si", "Si", "Si", "Si", "Si", "C", "C", "C", "C", "C", "C", "Si", "Si", "Si", "Si", "Si", "Si", "C", "C", "C", "C", "C", "C", "Si", "Si", "Si", "Si", "Si", "Si", "C", "C", "C", "C", "C", "C", "Si", "Si", "Si", "Si", "Si", "Si", "C", "C", "C", "C", "C", "C", "Si", "Si", "Si", "Si", "Si", "Si", "Ni", "Ni", "Ni", "Ni", "Ni", "Ni", "Ni", "Ni", "Ni", "Ni", "B", "B", "Ni", "B", "B", "Ni", "Ni", "Ni", "Ni", "Ni", "Ni", "Ni", "Ni", "Ni", "Ni", "Ni", "Ni", "Ni", "B", "B", "B", "B", "Ni", "Ni", "Ni", "Ni", "Ni", "Ni", "Ni", "Ni", "Ni", "Ni", "Ni", "Ni", "B", "B", "B", "B"], "cartesian_positions_angstrom": [[0.265, 6.795, -14.987], [-1.669, 4.83, -14.983], [0.654, 0.854, -14.873], [2.598, 2.83, -14.872], [-2.092, 7.278, -14.338], [2.163, 5.22, -14.326], [-0.175, 9.252, -14.222], [0.229, 3.222, -14.215], [-0.445, 7.502, -13.192], [-1.418, 3.863, -13.187], [-3.661, 7.827, -13.066], [1.866, 3.588, -13.063], [1.548, 7.69, -12.964], [-0.26, 5.495, -12.962], [2.024, 1.626, -12.647], [3.949, 3.617, -12.641], [-2.07, 6.994, -12.061], [1.938, 5.382, -12.049], [0.098, 3.325, -11.849], [-0.154, 9.083, -11.853], [-0.019, 5.314, -10.537], [1.516, 7.985, -10.54], [-0.003, 0.124, -10.402], [1.643, 2.6, -10.401], [-1.479, 2.563, -10.28], [-1.597, 8.092, -10.282], [1.533, 6.206, -9.87], [-1.55, 6.217, -9.868], [0.01, 8.911, -9.777], [0.033, 3.546, -9.774], [3.082, 3.515, -9.636], [1.509, 0.912, -9.637], [-1.55, 6.216, -7.93], [1.532, 6.206, -7.931], [0.014, 3.545, -7.889], [0.001, 8.895, -7.891], [3.075, 3.535, -7.795], [1.522, 0.896, -7.796], [-1.542, 4.437, -7.302], [-0.004, 7.101, -7.302], [1.529, 4.447, -7.246], [-3.074, 7.093, -7.246], [-1.533, 9.752, -7.204], [-0.01, 1.788, -7.204], [-1.533, 9.76, -5.329], [-0.004, 1.784, -5.329], [-0.002, 7.1, -5.378], [-3.074, 7.093, -5.352], [1.53, 4.446, -5.352], [-1.542, 4.44, -5.378], [0.004, 8.87, -4.72], [1.535, 0.882, -4.714], [1.536, 6.221, -4.733], [-1.534, 6.211, -4.733], [3.069, 3.553, -4.714], [-0.006, 3.56, -4.72], [0.0, 8.879, -2.832], [1.538, 0.888, -2.832], [1.538, 6.215, -2.832], [-1.538, 6.215, -2.832], [3.076, 3.552, -2.832], [0.0, 3.552, -2.832], [-3.076, 5.327, -2.209], [-1.538, 7.991, -2.209], [-1.538, 2.664, -2.209], [0.0, 5.327, -2.209], [0.0, 0.0, -2.209], [1.538, 2.664, -2.209], [-3.076, 5.327, -0.315], [-1.538, 7.991, -0.315], [-1.538, 2.664, -0.315], [0.0, 5.327, -0.315], [0.0, 0.0, -0.315], [1.538, 2.664, -0.315], [0.0, 8.879, 0.315], [1.538, 0.888, 0.315], [1.538, 6.215, 0.315], [-1.538, 6.215, 0.315], [3.076, 3.552, 0.315], [0.0, 3.552, 0.315], [0.0, 8.879, 2.203], [1.538, 0.888, 2.203], [1.538, 6.215, 2.203], [-1.538, 6.215, 2.203], [3.076, 3.552, 2.203], [0.0, 3.552, 2.203], [-1.538, 9.767, 2.826], [0.0, 1.776, 2.826], [0.0, 7.103, 2.826], [-3.076, 7.103, 2.826], [1.538, 4.44, 2.826], [-1.538, 4.44, 2.826], [-1.535, 9.769, 4.704], [0.009, 1.787, 4.703], [-0.008, 7.097, 4.739], [-3.076, 7.095, 4.733], [1.53, 4.455, 4.715], [-1.548, 4.442, 4.737], [-0.017, 8.873, 5.36], [1.548, 0.89, 5.332], [1.53, 6.22, 5.393], [-1.541, 6.211, 5.406], [3.081, 3.568, 5.291], [-0.003, 3.559, 5.347], [3.091, 3.592, 7.14], [-3.064, 8.882, 7.208], [0.002, 3.562, 7.233], [-0.041, 8.88, 7.252], [1.532, 6.218, 7.314], [-1.55, 6.208, 7.332], [1.573, 2.693, 7.75], [-0.006, 0.024, 7.761], [-1.516, 2.668, 7.875], [1.479, 8.017, 7.912], [0.011, 5.293, 7.946], [-1.58, 7.992, 7.955], [1.888, 2.837, 9.553], [-0.128, 0.2, 9.592], [3.178, 5.043, 9.782], [1.338, 8.12, 9.791], [0.136, 5.144, 9.87], [-1.784, 7.946, 9.89], [0.734, 1.673, 10.934], [1.604, 6.331, 10.979], [3.206, 1.866, 11.001], [-1.545, 5.857, 11.04], [-3.529, 7.235, 11.285], [1.661, 4.006, 11.446], [-0.242, 7.811, 11.531], [-0.72, 3.564, 11.508], [3.943, 3.664, 12.784], [0.06, 5.528, 12.845], [-0.413, 9.572, 12.822], [0.669, 2.57, 12.811], [-2.781, 5.026, 12.934], [2.126, 5.592, 12.877], [-1.678, 6.746, 12.917], [-2.396, 9.092, 12.928], [-3.388, 7.194, 13.941], [1.721, 3.87, 13.916], [-0.902, 3.339, 13.959], [-0.465, 7.877, 14.0], [-1.393, 5.722, 14.796], [0.809, 1.676, 14.75], [1.352, 6.256, 14.803], [3.54, 2.271, 14.729], [0.35, 4.236, 15.943], [-2.002, 8.177, 15.909], [3.182, 4.546, 15.898], [0.935, 8.546, 15.978], [-0.297, 6.947, 15.977], [1.962, 2.913, 15.919], [-1.656, 3.976, 15.961], [-4.021, 7.934, 15.917], [-1.437, 5.696, 17.157], [0.865, 1.669, 17.122], [1.301, 6.281, 17.164], [3.594, 2.264, 17.108], [1.776, 3.873, 17.87], [-0.542, 7.886, 17.911], [-0.96, 3.266, 17.86], [-3.267, 7.322, 17.92], [-0.024, 5.3, 19.051], [2.344, 1.33, 19.036], [-2.926, 5.098, 19.039], [-0.611, 0.998, 19.041], [1.999, 5.629, 19.052], [-0.254, 9.594, 19.118], [0.659, 2.61, 19.044], [-1.64, 6.67, 19.125]]}}], "notes_on_the_results": {"notes": ["the search could add or remove atoms at the chemical potentials given, as if from a reservoir, and the interface energy includes what that gained; had the two crystals been their only source, with pure elements left over, the same cells would give 1.87 J/m², or less if those elements reacted in turn"]}, "run_times": ["structure search with the learned potential PET-MAD, 3 runs (113 to 267 atoms): 905 to 2,184 s each on 16 vCPUs (AMD EPYC).", "r²SCAN relaxation in our DFT code, 3 runs (113 to 267 atoms): 83 to 569 s each on 16 vCPUs (AMD EPYC, Intel Xeon).", "r²SCAN single point in our DFT code (267 atoms): 6,926 s on 16 vCPUs (AMD EPYC).", "r²SCAN single point in our DFT code, 2 runs (113 to 170 atoms): 211 to 488 s each on 16 vCPUs (Intel Xeon)."]}